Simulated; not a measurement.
{"formula": "HfPt6Zn", "space_group": "P4/mmm", "property": "plasma frequency and Fermi velocity", "method": {"name": "r²SCAN", "program": "The DFT code and BoltzTraP2 26.3.1", "known_error": "In our tests on 28 metals, its plasma frequencies missed the measured ones by 13% in the median and were mostly too high, most of all in the magnets Fe and FeSn, at 1.7 and 2.6 times the measured."}, "notes": ["BoltzTraP2 interpolated the bands from 400 irreducible k-points. The sums over the Fermi surface are at 300 K, without spin–orbit coupling. The plasma frequency is Drude's, unscreened. All electrons are taken to have one mean free path λ, which isn't calculated. Correlations that make electrons heavier are left out."], "values": {"plasma_frequency_eV": 4.49, "rms_fermi_velocity_1e5_m_per_s": 4.22, "resistivity_times_mean_free_path_1e-16_ohm_m2": 11.6, "lowest_plasma_frequency_eV": 4.16, "highest_plasma_frequency_eV": 4.64, "resistivity_times_mean_free_path_along_best_axis_1e-16_ohm_m2": 11.1, "resistivity_times_mean_free_path_along_worst_axis_1e-16_ohm_m2": 12.7}, "structure": {"cell": {"a": 3.971, "c": 7.824}, "sites": [["Hf", "1a", 0, 0, 0], ["Pt", "1c", 0.5, 0.5, 0], ["Pt", "1d", 0.5, 0.5, 0.5], ["Pt", "4i", 0, 0.5, 0.2542], ["Zn", "1b", 0, 0, 0.5]], "relaxed_in": "r²SCAN", "starting_structure": "a calculated one from the Alexandria database"}, "ground_state": {"method": "r²SCAN", "program": "dft", "energy_above_hull_meV_per_atom": 0, "magnetic_order": "none"}, "notes_on_the_results": {"notes": ["The plasma frequency is 4.64 eV in the ab plane and 4.16 along c, with a root mean square of 4.49. On their own k-mesh, these sums have 0.67 states per eV and atom at the Fermi level.", "The resistivity times λ is 11.1 × 10⁻¹⁶ Ω m² in the ab plane and 12.7 along c, with a harmonic mean of 11.6."]}, "run_times": {"this_property": ["r²SCAN single point with band energies, 2 runs (8 atoms, 384 k-points): 15 s (bands at 72 k-points) and 21 s (bands at 168 k-points) on 4 vCPUs (AMD EPYC).", "r²SCAN single point with band energies, 3 runs (8 atoms, 384 k-points): from 9 s (bands at 400 k-points) to 19 s (bands at 320 k-points) on 16 vCPUs (AMD EPYC), summing to 38 s.", "BoltzTraP2, band interpolation and Boltzmann transport, 3 runs (8 atoms, 8 bands): from 8 s (72 irreducible k-points) to 10 s (400 irreducible k-points) on 4 vCPUs (AMD EPYC), summing to 28 s.", "Together these used 14 vCPU-minutes."]}}